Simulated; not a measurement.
{"formula": "TlAgS", "space_group": "Pnma", "property": "relaxed structure and formation energy", "method": {"name": "r²SCAN", "program": "our DFT code", "known_error": "On compounds other than oxides and halides in our tests, it missed measured formation enthalpies by 0.06 eV per atom and volumes by 1.6% on average. Its competing phases and elements may have used any of our builds. Put on one zero, their energies agreed within 0.13 meV per atom in nine of ten, but about one magnetic run in fifty ended in another state."}, "notes": ["The values with spin–orbit coupling rest on a further run, with no atom moved. All the others leave it out. In our tests on six compounds, our DFT code and VASP differed by 0.01 eV per atom on average in the coupling's effect on the formation energy.", "The hull is built from a list of measured and predicted phases of these elements, in the same method. Most of those were relaxed by a learned potential and then loosely by DFT, which in a few left the potential's cell as it was.", "In our tests the cohesive energies of 22 transition metals missed by 0.4 eV per atom on average, and a compound carries its elements' errors in proportion.", "Without spin–orbit coupling, which lowers free atoms of Tl, Pb, Bi and Po, the cohesive energy is too high.", "The formation energy is relative to hcp Tl, fcc Ag and orthorhombic S₈.", "Our list of phases has no other structure of this formula, so none was compared.", "r²SCAN puts Cu's and Ag's filled d levels too high, so such a compound's gap is typically 0.6 to 1.1 eV too narrow, and can close."], "caution": "Some of these results are doubtful; see the notes after them.", "structure": {"cell": {"a": 9.235, "b": 4.4, "c": 7.181}, "sites": [["Tl", "4c", -0.0011, 0.25, 0.2279], ["Ag", "4c", 0.2349, 0.25, 0.5721], ["S", "4c", 0.3053, 0.25, 0.9105]], "relaxed_in": "r²SCAN", "before_relaxation": {"source": "a calculated one from the Materials Project", "space_group": "Pnma", "cell": {"a": 8.667, "b": 4.466, "c": 7.328}, "sites": [["Tl", "4c", 0.0058, 0.25, 0.1878], ["Ag", "4c", 0.1861, 0.25, 0.5833], ["S", "4c", 0.3172, 0.25, 0.8999]]}}, "values": {"formation_energy_eV_per_atom": -0.288, "energy_above_hull_meV_per_atom": 13, "cohesive_energy_eV_per_atom": 2.92, "band_gap_eV": 0.65, "gap_is_direct": true, "least_direct_gap_eV": 0.65, "density_g_per_cm3": 7.84, "volume_Å3_per_atom": 24.32, "magnetic_order": "none", "formation_energy_with_spin_orbit_eV_per_atom": -0.242, "band_gap_with_spin_orbit_eV": 0.56, "least_direct_gap_with_spin_orbit_eV": 0.56, "dimensions_of_bonding": 3, "is_polar": false, "nearest_neighbours_Å": {"Ag–S": 2.51, "Tl–S": 3.13}, "neighbours": {"Tl": "6 S (3 at 3.13 to 3.15 and 3 at 3.63 to 3.70 Å) and 6 Ag at 3.25 to 3.48 Å", "Ag": "3 S (2 at 2.51 and 1 at 2.52 Å) and 6 Tl at 3.25 to 3.48 Å [AgS₃ trigonal plane]", "S": "3 Ag (2 at 2.51 and 1 at 2.52 Å) and 6 Tl (3 at 3.13 to 3.15 and 3 at 3.63 to 3.70 Å)"}, "shortest_distances_of_other_pairs_Å": {"Tl–Tl": 3.94}, "lowest_mixture_of_other_formulas": [{"formula": "Tl2Ag4S3", "space_group": "Pmmn", "share_of_atoms": 0.75, "formation_energy_eV_per_atom": -0.256, "structure_is_by_analogy": true}, {"formula": "Tl2S", "space_group": "P3", "share_of_atoms": 0.25, "formation_energy_eV_per_atom": -0.436, "structure_is_from": "the Materials Project"}], "energy_above_that_mixture_meV_per_atom": 13}, "measured": ["Measured: formation enthalpy -72.91 kJ/mol (298 K, EMF)."], "notes_on_the_results": {"notes": ["DFT reaches this structure both by itself and after a learned potential has taken the relaxation's first steps. No distortion of lower symmetry was looked for, except any that an order of spins or orbitals brings, so the crystal may be unstable against one.", "With a gap as narrow as this crystal's, r²SCAN can put the wrong valley lowest, as it does in Ge.", "The crystal's relaxation moved far from the starting structure.", "Through its 6 S, Tl shares faces with 2 Tl, edges with 6 Tl and 6 Ag, and corners with 12 Tl (Tl–S–Tl 131 to 138°) and 6 Ag. Through its 3 S, Ag shares edges with 6 Tl, and corners with 6 Tl and 6 Ag (Ag–S–Ag 114 to 122°).", "The relaxed crystal is itself among the listed phases, one from the Materials Project, and the Materials Project or the COD lists a sample in its space group.", "No moments survive from a start with parallel spins.", "The band gap is direct, at a point near k = (0.09, 0, 0). Here k is in the reciprocal axes of the conventional cell."]}, "run_times": {"relaxation_and_ground_state": ["Our DFT code, r²SCAN single point, 6 runs (12 atoms): from 10 s (54 k-points) to 24 s (192 k-points) on 4 vCPUs (AMD EPYC), summing to 1.7 min.", "Our DFT code, r²SCAN relaxation, 3 runs (12 atoms): from 10 s (36 k-points, 2 steps) to 30 s (60 k-points, 9 steps) on 4 vCPUs (AMD EPYC), summing to 54 s.", "Our DFT code, r²SCAN single point with band energies (12 atoms, 90 k-points, bands at 104 k-points): 10 s on 16 vCPUs (AMD EPYC).", "Our DFT code, r²SCAN single point with band energies, 2 runs (12 atoms, 90 k-points): 13 s (bands at 4 k-points) and 17 s (bands at 7 k-points) on 4 vCPUs (AMD EPYC).", "Our DFT code, r²SCAN+SOC single point with band energies (12 atoms, 54 k-points, bands at 14 k-points): 14 s on 16 vCPUs (AMD EPYC).", "Together these used 19 vCPU-minutes."]}}